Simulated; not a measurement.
{"series": "Hf0.5Zr0.5O2 with 2n La on cation sites and n anion vacancies, in a cell of 32 formula units, as a (001) film at +2% strain", "what_changes": "the number n", "about": "These values are gathered from the members' own records, and the series may have further members that aren't given here. A pair of members is compared in the methods that have both. The methods disagree on it if two put it in opposite orders, each by more than any stated margin, and it's otherwise too close to tell if one is within that margin. Signs are counted likewise. A percentage is null where the mean size is within the margin. Agreement between methods doesn't show that they're right.", "quantities": [{"quantity": "the monoclinic (P2₁/c) phase's energy over that of the polar phase in the film's named orientation, in meV per formula unit", "methods_and_checks": ["DFT, from structures that the learned potential PET-MAD proposed. Each semilocal functional has its own relaxations, and any other method is a single point on those of r²SCAN+rVV10. A film is a bulk cell, strained from its own composition's stress-free polar phase. This phase takes its lowest orientation on that plane in r²SCAN+rVV10, while the polar one that it's set against isn't turned. The other methods mostly keep that orientation, which needn't be their lowest. The nearest checks against measurements follow, for r²SCAN+rVV10. The tetragonal phase's energy over the monoclinic's at 0 K, against the heats of that change in hot HfO2 and ZrO2: 28% too high on 2 values (mark 30%); the change is 98% off. This missed our marks. Whether the dopants with which one lab found a high remanent polarisation (Y, La, Sr, Ba, Nd, Sm and Er) favour polar over monoclinic HfO2, at 6.25%, more than those with a low one (Al, Ga, In, Mg, Co and Ni): 42 of 42 pairs go the right way. This met our marks. The order within either group wasn't tested. Which way HfO2's phases move with more Y, Sr, Ba, Mg or Ce, against experiment: 5 of 6 go the right way. This met our marks. The wrong one is Mg's."], "members": [{"member": "n = 0 (Hf16Zr16O64)", "r²SCAN+rVV10": -70.7, "r²SCAN": -87.9, "PBEsol": -87.8, "LDA": -76.8, "HSE06": -97.8}, {"member": "n = 1 (Hf15Zr15La2O63)", "r²SCAN+rVV10": -36.2, "r²SCAN": -52.2, "PBEsol": -53.6, "LDA": -42.0, "HSE06": -62.7}, {"member": "n = 2 (Hf14Zr14La4O62)", "note": "Its own record lists a doubt. The cell that is listed as the polar phase is strongly distorted, and lies 31% of the way to the tetragonal phase.", "r²SCAN": -40.4, "PBEsol": -39.9, "LDA": -27.3, "HSE06": -47.8}]}, {"quantity": "the best-oriented polar phase's energy over that of the polar phase in the film's named orientation, in meV per formula unit", "methods_and_checks": ["DFT, from structures that the learned potential PET-MAD proposed. Each semilocal functional has its own relaxations, and any other method is a single point on those of r²SCAN+rVV10. A film is a bulk cell, strained from its own composition's stress-free polar phase. This phase takes its lowest orientation on that plane in r²SCAN+rVV10, while the polar one that it's set against isn't turned. The other methods mostly keep that orientation, which needn't be their lowest. The nearest checks against measurements follow, for r²SCAN+rVV10. The tetragonal phase's energy over the monoclinic's at 0 K, against the heats of that change in hot HfO2 and ZrO2: 28% too high on 2 values (mark 30%); the change is 98% off. This missed our marks. Whether the dopants with which one lab found a high remanent polarisation (Y, La, Sr, Ba, Nd, Sm and Er) favour polar over monoclinic HfO2, at 6.25%, more than those with a low one (Al, Ga, In, Mg, Co and Ni): 42 of 42 pairs go the right way. This met our marks. The order within either group wasn't tested. Which way HfO2's phases move with more Y, Sr, Ba, Mg or Ce, against experiment: 5 of 6 go the right way. This met our marks. The wrong one is Mg's."], "members": [{"member": "n = 0 (Hf16Zr16O64)", "r²SCAN+rVV10": -12.2, "r²SCAN": -12.3, "PBEsol": -11.0, "LDA": -10.4, "HSE06": -11.6}, {"member": "n = 1 (Hf15Zr15La2O63)", "r²SCAN+rVV10": -14.9, "r²SCAN": -14.4, "PBEsol": -13.7, "LDA": -13.8, "HSE06": -13.2}, {"member": "n = 2 (Hf14Zr14La4O62)", "note": "Its own record lists a doubt. The cell that is listed as the polar phase is strongly distorted, and lies 31% of the way to the tetragonal phase. The cell that is listed as the best-oriented polar phase is strongly distorted, and lies 26% of the way to the tetragonal phase.", "r²SCAN": -11.7, "PBEsol": -11.2, "LDA": -11.7, "HSE06": -10.1}]}, {"quantity": "the polar phase's gap, in eV", "methods_and_checks": ["DFT, from structures that the learned potential PET-MAD proposed. Each semilocal functional has its own relaxations, and any other method is a single point on those of r²SCAN+rVV10. A film is a bulk cell, strained from its own composition's stress-free polar phase. The gap counts a defect's level. The nearest checks against measurements follow. The HSE06 gap, against a film of Hf0.5Zr0.5O2: 6% too high on 1 value (mark 10%). This met our marks."], "members": [{"member": "n = 0 (Hf16Zr16O64)", "r²SCAN+rVV10": 4.56, "r²SCAN": 4.59, "PBEsol": 4.03, "LDA": 4.04, "HSE06": 5.7}, {"member": "n = 1 (Hf15Zr15La2O63)", "r²SCAN+rVV10": 3.87, "r²SCAN": 3.93, "PBEsol": 3.43, "LDA": 3.39, "HSE06": 4.93}, {"member": "n = 2 (Hf14Zr14La4O62)", "note": "Its own record lists a doubt. The cell that is listed as the polar phase is strongly distorted, and lies 31% of the way to the tetragonal phase.", "r²SCAN+rVV10": 4.11, "r²SCAN": 4.16, "PBEsol": 3.69, "LDA": 3.63, "HSE06": 5.22}], "agreement": {"margin": 0.03, "all methods": {"on_each_member's_sign": {"agree": 3, "disagree": 0}, "on_each_pair's_order": {"agree": 3, "disagree": 0}}, "r²SCAN against r²SCAN+rVV10": {"on_each_member's_sign": {"agree": 3, "disagree": 0}, "on_each_pair's_order": {"agree": 3, "disagree": 0}, "mean_difference": 0.0467, "mean_absolute_difference_as_percent_of_the_mean_size": 1.1, "mean_absolute_difference_in_changes_between_members_as_percent_of_their_mean_size": 4.3}, "PBEsol against r²SCAN+rVV10": {"on_each_member's_sign": {"agree": 3, "disagree": 0}, "on_each_pair's_order": {"agree": 3, "disagree": 0}, "mean_difference": -0.463, "mean_absolute_difference_as_percent_of_the_mean_size": 11.1, "mean_absolute_difference_in_changes_between_members_as_percent_of_their_mean_size": 15.9}, "LDA against r²SCAN+rVV10": {"on_each_member's_sign": {"agree": 3, "disagree": 0}, "on_each_pair's_order": {"agree": 3, "disagree": 0}, "mean_difference": -0.493, "mean_absolute_difference_as_percent_of_the_mean_size": 11.8, "mean_absolute_difference_in_changes_between_members_as_percent_of_their_mean_size": 5.8}, "HSE06 against r²SCAN+rVV10": {"on_each_member's_sign": {"agree": 3, "disagree": 0}, "on_each_pair's_order": {"agree": 3, "disagree": 0}, "mean_difference": 1.1, "mean_absolute_difference_as_percent_of_the_mean_size": 26.4, "mean_absolute_difference_in_changes_between_members_as_percent_of_their_mean_size": 11.6}}}, {"quantity": "the barrier to uniform reversal by the tetragonal structure, in meV per formula unit", "methods_and_checks": ["DFT, from structures that the learned potential PET-MAD proposed. Each semilocal functional has its own relaxations, and any other method is a single point on those of r²SCAN+rVV10. A film is a bulk cell, strained from its own composition's stress-free polar phase. A barrier is its top over the starting state, so it leaves out the larger climb from any lower structure on the way. Barriers have no measured values. The nearest checks against measurements follow, for r²SCAN+rVV10. The steepest slope of a uniform reversal's energy against its polarisation, on the route where it's least, against the coercive fields along c of (111) HfO2 films with Ce, Y or Zr: 7.7 times as large on 5 values (mark 50%). This missed our marks. Films switch by nuclei and moving walls."], "members": [{"member": "n = 0 (Hf16Zr16O64)", "note": "Its own record lists a doubt. In r²SCAN the band by the tetragonal structure falls into another phase, and has its top between two forms of that, so its top (46.3 meV per formula unit) isn't counted as this route's barrier. In LDA the band by the tetragonal structure falls into another phase, and has its top between two forms of that, so its top (61.6 meV per formula unit) isn't counted as this route's barrier.", "r²SCAN+rVV10": 61.0, "PBEsol": 60.6, "HSE06": 61.8}, {"member": "n = 1 (Hf15Zr15La2O63)", "note": "Its own record lists a doubt. In r²SCAN, the reversed state of the route by the tetragonal structure relaxed to a structure nearer to the monoclinic phase.", "r²SCAN+rVV10": 56.9, "PBEsol": 53.2, "LDA": 56.8, "HSE06": 53.1}, {"member": "n = 2 (Hf14Zr14La4O62)", "note": "No value, as the reversed state relaxed to a structure nearer to the tetragonal phase."}], "agreement": {"margin": 2.0, "all methods": {"on_each_member's_sign": {"agree": 2, "disagree": 0}, "on_each_pair's_order": {"agree": 1, "disagree": 0}}, "PBEsol against r²SCAN+rVV10": {"on_each_member's_sign": {"agree": 2, "disagree": 0}, "on_each_pair's_order": {"agree": 1, "disagree": 0}, "mean_difference": -2.05, "mean_absolute_difference_as_percent_of_the_mean_size": 3.5, "mean_absolute_difference_in_changes_between_members_as_percent_of_their_mean_size": 80.5}, "HSE06 against r²SCAN+rVV10": {"on_each_member's_sign": {"agree": 2, "disagree": 0}, "on_each_pair's_order": {"agree": 1, "disagree": 0}, "mean_difference": -1.5, "mean_absolute_difference_as_percent_of_the_mean_size": 3.9, "mean_absolute_difference_in_changes_between_members_as_percent_of_their_mean_size": 112.2}}}, {"quantity": "the barrier to uniform reversal across the cation planes, in meV per formula unit", "methods_and_checks": ["DFT, from structures that the learned potential PET-MAD proposed. Each semilocal functional has its own relaxations, and any other method is a single point on those of r²SCAN+rVV10. A film is a bulk cell, strained from its own composition's stress-free polar phase. A barrier is its top over the starting state, so it leaves out the larger climb from any lower structure on the way. Barriers have no measured values. The nearest checks against measurements follow, for r²SCAN+rVV10. The steepest slope of a uniform reversal's energy against its polarisation, on the route where it's least, against the coercive fields along c of (111) HfO2 films with Ce, Y or Zr: 7.7 times as large on 5 values (mark 50%). This missed our marks. Films switch by nuclei and moving walls."], "members": [{"member": "n = 0 (Hf16Zr16O64)", "r²SCAN+rVV10": 153.2, "r²SCAN": 173.6, "PBEsol": 155.6, "LDA": 142.1, "HSE06": 193.9}, {"member": "n = 1 (Hf15Zr15La2O63)", "r²SCAN+rVV10": 145.7, "r²SCAN": 162.9, "PBEsol": 146.4, "LDA": 135.8, "HSE06": 180.8}, {"member": "n = 2 (Hf14Zr14La4O62)", "note": "Its own record lists a doubt. The cell that is listed as the polar phase is strongly distorted, and lies 31% of the way to the tetragonal phase. On the route across the cation planes, in r²SCAN+rVV10, r²SCAN, PBEsol and LDA, an atom ends on another site than its own, as when it fills a vacancy. That hop is part of the route's energies and of the charge that it moves. In PBEsol the band across the cation planes settled on another way than in r²SCAN+rVV10, so its top (164.6 meV per formula unit) isn't counted as this route's barrier.", "r²SCAN": 175.6, "LDA": 165.8, "HSE06": 191.4}]}, {"quantity": "the barrier on the lowest free path found, in meV per formula unit", "methods_and_checks": ["DFT, from structures that the learned potential PET-MAD proposed. Each semilocal functional has its own relaxations, and any other method is a single point on those of r²SCAN+rVV10. A film is a bulk cell, strained from its own composition's stress-free polar phase. A barrier is its top over the starting state, so it leaves out the larger climb from any lower structure on the way. On a free path the rows of atoms needn't reverse in step, so its barrier depends on the cell's size. The main method is r²SCAN+rVV10. The other methods have only the saddle that is highest in the main one. Barriers have no measured values. The nearest checks against measurements follow, for r²SCAN+rVV10. The steepest slope of a uniform reversal's energy against its polarisation, on the route where it's least, against the coercive fields along c of (111) HfO2 films with Ce, Y or Zr: 7.7 times as large on 5 values (mark 50%). This missed our marks. Films switch by nuclei and moving walls."], "members": [{"member": "n = 0 (Hf16Zr16O64)", "note": "Its rows are in step at its top. Its own record lists a doubt. In PET-MAD the free path passes through a structure 68 meV per formula unit below both polar states. The barrier that is given counts from the start, and the climb out of that structure is larger. On the free path HSE06 has only a point at the r²SCAN+rVV10 top, and is much lower there. Its own top may lie elsewhere on that path and be higher.", "r²SCAN+rVV10": 19.9, "r²SCAN": 12.5, "PBEsol": 17.5, "LDA": 27.0, "HSE06": 10.0}, {"member": "n = 1 (Hf15Zr15La2O63)", "note": "Not every route had a reversed state to search towards.", "r²SCAN+rVV10": 38.8, "r²SCAN": 37.2, "PBEsol": 29.6, "LDA": 33.3, "HSE06": 36.0}, {"member": "n = 2 (Hf14Zr14La4O62)", "note": "No value, for a reason that its own record gives."}], "agreement": {"margin": 2.0, "all methods": {"on_each_member's_sign": {"agree": 2, "disagree": 0}, "on_each_pair's_order": {"agree": 1, "disagree": 0}}, "r²SCAN against r²SCAN+rVV10": {"on_each_member's_sign": {"agree": 2, "disagree": 0}, "on_each_pair's_order": {"agree": 1, "disagree": 0}, "mean_difference": -4.5, "mean_absolute_difference_as_percent_of_the_mean_size": 15.3, "mean_absolute_difference_in_changes_between_members_as_percent_of_their_mean_size": 30.7}, "PBEsol against r²SCAN+rVV10": {"on_each_member's_sign": {"agree": 2, "disagree": 0}, "on_each_pair's_order": {"agree": 1, "disagree": 0}, "mean_difference": -5.8, "mean_absolute_difference_as_percent_of_the_mean_size": 19.8, "mean_absolute_difference_in_changes_between_members_as_percent_of_their_mean_size": 36.0}, "LDA against r²SCAN+rVV10": {"on_each_member's_sign": {"agree": 2, "disagree": 0}, "on_each_pair's_order": {"agree": 1, "disagree": 0}, "mean_difference": 0.8, "mean_absolute_difference_as_percent_of_the_mean_size": 21.5, "mean_absolute_difference_in_changes_between_members_as_percent_of_their_mean_size": 66.7}, "HSE06 against r²SCAN+rVV10": {"on_each_member's_sign": {"agree": 2, "disagree": 0}, "on_each_pair's_order": {"agree": 1, "disagree": 0}, "mean_difference": -6.35, "mean_absolute_difference_as_percent_of_the_mean_size": 21.6, "mean_absolute_difference_in_changes_between_members_as_percent_of_their_mean_size": 37.6}}}, {"quantity": "the polarisation that reverses by the tetragonal structure, in μC/cm²", "methods_and_checks": ["DFT, from structures that the learned potential PET-MAD proposed. Each semilocal functional has its own relaxations, and any other method is a single point on those of r²SCAN+rVV10. A film is a bulk cell, strained from its own composition's stress-free polar phase. The nearest checks against measurements follow, for r²SCAN+rVV10. The polarisation by the tetragonal route, against spontaneous ones inferred from Y-doped HfO2 films: 12% off on 3 values (mark 20%). This met our marks. That polarisation, against √3 times the remanent one of (111) HfO2 films with Ce, Y or Zr: 2.1 times as large on 5 values (mark 20%); the changes are 46% off; 2 of 2 go the right way. This missed our marks. A remanent value counts only the part of a film that is polar and switches."], "members": [{"member": "n = 0 (Hf16Zr16O64)", "r²SCAN+rVV10": 46.0, "r²SCAN": 43.3, "PBEsol": 46.9, "LDA": 50.5}, {"member": "n = 1 (Hf15Zr15La2O63)", "note": "Its own record lists a doubt. In r²SCAN, the reversed state of the route by the tetragonal structure relaxed to a structure nearer to the monoclinic phase.", "r²SCAN+rVV10": 39.5, "PBEsol": 40.4, "LDA": 43.9}, {"member": "n = 2 (Hf14Zr14La4O62)", "note": "No value, as the reversed state relaxed to a structure nearer to the tetragonal phase."}], "agreement": {"margin": 0.3, "all methods": {"on_each_member's_sign": {"agree": 2, "disagree": 0}, "on_each_pair's_order": {"agree": 1, "disagree": 0}}, "PBEsol against r²SCAN+rVV10": {"on_each_member's_sign": {"agree": 2, "disagree": 0}, "on_each_pair's_order": {"agree": 1, "disagree": 0}, "mean_difference": 0.9, "mean_absolute_difference_as_percent_of_the_mean_size": 2.1, "mean_absolute_difference_in_changes_between_members_as_percent_of_their_mean_size": 0.0}, "LDA against r²SCAN+rVV10": {"on_each_member's_sign": {"agree": 2, "disagree": 0}, "on_each_pair's_order": {"agree": 1, "disagree": 0}, "mean_difference": 4.45, "mean_absolute_difference_as_percent_of_the_mean_size": 10.4, "mean_absolute_difference_in_changes_between_members_as_percent_of_their_mean_size": 1.5}}}, {"quantity": "the polarisation that reverses across the cation planes, in μC/cm²", "methods_and_checks": ["DFT, from structures that the learned potential PET-MAD proposed. Each semilocal functional has its own relaxations, and any other method is a single point on those of r²SCAN+rVV10. A film is a bulk cell, strained from its own composition's stress-free polar phase. The nearest checks against measurements follow, for r²SCAN+rVV10. The polarisation by the tetragonal route, against spontaneous ones inferred from Y-doped HfO2 films: 12% off on 3 values (mark 20%). This met our marks. That polarisation, against √3 times the remanent one of (111) HfO2 films with Ce, Y or Zr: 2.1 times as large on 5 values (mark 20%); the changes are 46% off; 2 of 2 go the right way. This missed our marks. A remanent value counts only the part of a film that is polar and switches."], "members": [{"member": "n = 0 (Hf16Zr16O64)", "r²SCAN+rVV10": 70.4, "r²SCAN": 72.5, "PBEsol": 69.8, "LDA": 68.1}, {"member": "n = 1 (Hf15Zr15La2O63)", "r²SCAN+rVV10": 68.7, "r²SCAN": 71.2, "PBEsol": 68.7, "LDA": 66.9}, {"member": "n = 2 (Hf14Zr14La4O62)", "note": "Its own record lists a doubt. The cell that is listed as the polar phase is strongly distorted, and lies 31% of the way to the tetragonal phase. On the route across the cation planes, in r²SCAN+rVV10, r²SCAN, PBEsol and LDA, an atom ends on another site than its own, as when it fills a vacancy. That hop is part of the route's energies and of the charge that it moves.", "r²SCAN": 79.2, "PBEsol": 78.2, "LDA": 76.7}]}]}